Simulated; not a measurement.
{"formula": "MgZr3C2", "space_group": "P6_3/mmc", "property": "relaxed structure and formation energy", "method": {"name": "r²SCAN", "program": "dft", "known_error": "On alloys and other crystals with few anions or none in our tests, it missed measured formation enthalpies by 0.05 eV per atom and volumes by 1.5% on average. Its competing phases and elements may have used any of our builds. Put on one zero, their energies agreed within 0.13 meV per atom in nine of ten, but about one magnetic run in fifty ended in another state."}, "notes": ["A learned potential took the relaxation's first steps, and DFT finished it. No distortion of lower symmetry was looked for, except any that an order of spins or orbitals brings, so the crystal may be unstable against one.", "The hull is built from a list of measured and predicted phases of these elements, in the same method. Most of those were relaxed by a learned potential and then loosely by DFT, which in a few left the potential's cell as it was.", "In our tests the cohesive energies of 22 transition metals missed by 0.4 eV per atom on average, and a compound carries its elements' errors in proportion.", "The states at the Fermi level are averaged over about 0.1 eV.", "A label such as Zr1 counts that element's sites, in the structure's order.", "The formation energy is relative to hcp Mg, ω-Zr (lower in r²SCAN than its usual form) and graphite.", "Our list of phases has no other structure of this formula, so none was compared."], "values": {"formation_energy_eV_per_atom": -0.716, "energy_above_hull_meV_per_atom": 21, "cohesive_energy_eV_per_atom": 6.38, "band_gap_eV": 0.0, "states_at_fermi_level_per_eV_per_atom": 0.46, "unenhanced_sommerfeld_coefficient_mJ_per_K2_per_mol_of_atoms": 1.08, "density_g_per_cm3": 5.18, "volume_Å3_per_atom": 17.19, "magnetic_order": "none", "dimensions_of_bonding": 3, "is_polar": false, "nearest_neighbours_Å": {"Zr–C": 2.25, "Mg–Mg": 3.34}, "neighbours": {"Mg": "6 Mg at 3.34 Å and 6 Zr at 3.36 Å [anticuboctahedron]", "Zr1": "6 C at 2.40 Å and 12 Zr (6 at 3.22 and 6 at 3.34 Å) [ZrC₆ octahedron]", "Zr2": "3 C at 2.25 Å, 9 Zr (3 at 3.22 and 6 at 3.34 Å) and 3 Mg at 3.36 Å", "C": "6 Zr (3 at 2.25 and 3 at 2.40 Å) [CZr₆ octahedron, angles 88 to 96°]"}, "lowest_mixture_of_other_formulas": [{"formula": "Zr3C2", "space_group": "Fddd", "share_of_atoms": 0.833, "formation_energy_eV_per_atom": -0.885, "structure_is_from": "OQMD"}, {"formula": "Mg", "share_of_atoms": 0.167}], "energy_above_that_mixture_meV_per_atom": 21}, "structure": {"cell": {"a": 3.344, "c": 21.312}, "sites": [["Mg", "2b", 0, 0, 0.25], ["Zr", "2a", 0, 0, 0], ["Zr", "4f", "1/3", "2/3", 0.121], ["C", "4f", "1/3", "2/3", 0.5667]], "relaxed_in": "r²SCAN", "before_relaxation": {"source": "a calculated one, made by putting other elements into a structure from the Materials Project or the Crystallography Open Database and relaxing it with the learned potential PET-OMat", "space_group": "P6_3/mmc", "cell": {"a": 3.338, "c": 21.248}, "sites": [["Mg", "2b", 0, 0, 0.25], ["Zr", "2a", 0, 0, 0], ["Zr", "4f", "1/3", "2/3", 0.1217], ["C", "4f", "1/3", "2/3", 0.5668]]}}, "notes_on_the_results": {"notes": ["Through its 6 C, Zr1 shares edges with 12 Zr, and corners with 6 Zr (Zr–C–Zr 175°). Through its 3 C, Zr2 shares edges with 3 Zr, and corners with 9 Zr (Zr–C–Zr 96 to 175°). That count leaves out Mg.", "No lower state came from starting with parallel spins."]}, "run_times": {"relaxation_and_ground_state": ["The learned potential PET-MAD, first guess at the structure, which DFT may not use (12 atoms): 12 s on 4 vCPUs (AMD EPYC).", "r²SCAN single point, 5 runs (12 atoms): from 9 s (242 k-points, light settings) to 27 s (242 k-points, spin-polarised, light settings) on 4 vCPUs, summing to 76 s.", "r²SCAN relaxation (12 atoms, 242 k-points, 5 steps): 14 s on 4 vCPUs (Intel Xeon 6975P-C).", "r²SCAN single point with band energies (12 atoms, 288 k-points, bands at 138 k-points): 24 s on 4 vCPUs (Intel Xeon).", "Together these used 8.4 vCPU-minutes."]}}